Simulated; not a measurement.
{"formula": "Bi10Mo3O24", "space_group": "C2", "property": "point defect", "of": {"defect": "Mo vacancy", "site": ["Mo", "4c", 0.1265, 0.9575, 0.9251]}, "method": {"name": "r²SCAN supercell at one k-point, searched from several starting structures in PBEsol, corrected for its size, and set against HSE06's band edges", "program": "VASP 6.6.1, with our DFT code for the band edges and the permittivity, and pydefect 0.10.1 for the correction", "known_error": "This sort of defect wasn't checked systematically, but donors' levels deeper than 0.1 eV were 0.4 eV from measured ones on average, and anion vacancies' 0.6 eV; formation energies were 0.5 eV off for Schottky and Frenkel pairs, nearly all in halides, and a like calculation of neutral oxygen vacancies was 0.8 eV off."}, "notes": ["Charges from +4 to −6 were calculated, in a supercell of 74 atoms whose images lie 10.4 Å apart. There, at one mean-value k-point, away from Γ, VASP relaxed 91 defect structures with PBEsol, and then, with r²SCAN, the best at each charge that the defect held. A relaxation stops, often at its first step in the second functional, once it is predicted to gain under 4 meV more in the first or 8 meV in the second, and that gain is counted. One that runs out of steps may have up to 50 meV left. The size correction (after Kumagai and Oba) uses a static permittivity of 24 to 39 by axis.", "The remaining notes are on the crystal's structure and ground state.", "With spin–orbit coupling a gap in r²SCAN is usually too narrow, so it needn't be nearer the real one than the gap without."], "caution": "Some of these results are doubtful; see the notes after them.", "values": {"host_band_gap_eV": 3.82, "stable_charges": [1, -1, -2, -3, -6], "further_charges_may_be_stable": true, "transition_levels": [{"charges": "+1/-1", "above_valence_band_eV": 1.44, "below_conduction_band_eV": 2.38}, {"charges": "-1/-2", "above_valence_band_eV": 1.53, "below_conduction_band_eV": 2.28}, {"charges": "-2/-3", "above_valence_band_eV": 1.92, "below_conduction_band_eV": 1.9}, {"charges": "-3/-6", "above_valence_band_eV": 2.09, "below_conduction_band_eV": 1.72}], "formation_energy_with_fermi_level_at_valence_band_top_eV": {"+1": 3.66, "0": 5.11, "-1": 6.54, "-2": 8.07, "-3": 9.99, "-4": 12.15, "-6": 16.26}, "formation_energy_with_fermi_level_in_mid_gap_eV": 4.26, "growth_for_these_energies": {"favours_the_defect": "most", "chemical_potentials_from_elements_at_0_K_eV": {"Mo": -6.06}, "in_equilibrium_with": ["O₂ gas at 1000 K and 1 bar", "solid Bi₁₄MoO₂₄ from the Materials Project"]}, "opposite_growth": {"chemical_potentials_from_elements_at_0_K_eV": {"Mo": -2.59}, "in_equilibrium_with": ["elemental Bi", "solid Bi₂MoO₆ from the Materials Project"], "adds_to_formation_energy_eV": 3.47}, "unpaired_electrons": {"+1": 1, "-1": 1, "-2": 2, "-3": 1, "-6": 0}, "capture_of_a_carrier": {"charge_before": -3, "captures": "hole", "zero_phonon_line_eV": 1.92, "relaxation_energy_eV": 0.93, "mean_phonon_energy_meV": null, "huang_rhys_factor": null, "classical_barrier_to_nonradiative_capture_eV": null, "emission_peak_if_radiative_eV": 0.99, "emission_width_at_300_K_eV": 0.61}}, "structure": {"cell": {"a": 23.734, "b": 5.658, "c": 8.729, "beta": 95.89}, "sites": [["Bi", "4c", 0.0367, 0.0003, 0.324], ["Bi", "4c", 0.0759, 0.5, 0.5907], ["Bi", "4c", 0.1483, 0.4789, 0.2475], ["Bi", "4c", 0.1929, 0.9182, 0.5458], ["Bi", "4c", 0.2397, 0.4764, 0.8126], ["Mo", "2a", 0, 0.5169, 0], ["Mo", "4c", 0.1265, 0.9575, 0.9251], ["O", "2b", 0, 0.2047, 0.5], ["O", "2b", 0, 0.7186, 0.5], ["O", "4c", 0.0102, 0.3472, 0.8353], ["O", "4c", 0.06, 0.6987, 0.0512], ["O", "4c", 0.0757, 0.892, 0.7666], ["O", "4c", 0.1029, 0.2669, 0.405], ["O", "4c", 0.1086, 0.1364, 0.0813], ["O", "4c", 0.1084, 0.7557, 0.4247], ["O", "4c", 0.171, 0.7153, 0.9892], ["O", "4c", 0.1757, 0.1386, 0.8372], ["O", "4c", 0.1757, 0.5725, 0.6438], ["O", "4c", 0.222, 0.7493, 0.3478], ["O", "4c", 0.2231, 0.2642, 0.313]], "relaxed_in": "r²SCAN", "starting_structure": "a calculated one from the Materials Project"}, "ground_state": {"method": "r²SCAN", "program": "our DFT code", "energy_above_hull_meV_per_atom": 0, "magnetic_order": "none"}, "notes_on_the_results": {"notes": ["From another starting structure this defect rearranged the whole cell, so a lower form exists, its energies are upper limits, and its levels may be wrong.", "Aligned by the mean electrostatic potential, HSE06's valence-band top lies 0.49 eV below r²SCAN's, and its conduction-band bottom 0.30 eV above r²SCAN's, whose gap is 3.03 eV with the supercell's settings. These values leave out spin–orbit coupling, which narrows the ground state's gap by 0.12 eV. Unless it is said below, a deep level stays put while those edges move, so its depth changes by that edge's shift.", "The level (+1/−1) takes more than one electron at once, but there the charge 0 lies 0.01 eV higher, so near that a negative U isn't shown. The level (−3/−6) takes more than one electron at once (negative U), and there the charge −4 lies 0.07 eV higher and −5 lies 0.42 eV higher with its hole self-trapped (and its self-interaction taken out).", "At a charge of −6, one O atom nearby moves 1.2 Å away from the site, and then has 3 Bi at 2.12 to 2.50 Å, while 3 other O atoms move 0.6 to 1.2 Å. At a charge of −3, with one unpaired electron and 91% of the atoms' spin on two O, one O atom nearby moves 3.3 Å, into the empty site, and then has 1 O at 1.35 Å. At a charge of −2, with two unpaired electrons and 92% of the atoms' spin on two O, one O atom nearby moves 1.9 Å, into the empty site, and then has 1 O at 1.23 Å. At a charge of −1, with one unpaired electron and 90% of the atoms' spin on three O, one O atom nearby moves 2.2 Å, into the empty site, and then has 2 O at 1.36 Å. At a charge of +1, with one unpaired electron and 83% of the atoms' spin on two O, one O atom nearby moves 2.4 Å, into the empty site, and then has 1 O at 1.26 Å, while one other O atom moves 1.5 Å, and 4 atoms have between them formed 2 O–O bonds of 1.26 to 1.30 Å.", "At a charge of −3 the defect can capture a hole from the valence-band top, which frees 1.92 eV. The atoms then rearrange, by 9.2 amu^½ Å in mass-weighted distance, and give 0.93 eV to phonons, so the emission peaks at 0.99 eV. Of that relaxation, 0.22 eV is the correction for the cell's size, mostly for the ions' polarisation beyond it. The motion and its forces are only those within the cell. An atom moves by 1.5 Å or more, so that distance is too long if a like site lies nearer. By the forces that set off that motion, the phonons' mean energy is 60 meV, and so the Huang–Rhys factor is 15. That makes the band 0.56 eV wide at half its height in the cold, and 0.61 eV at 300 K. The two states' parabolas cross 0.26 eV up, which is the classical barrier to capture without light. Any error in HSE06's gap passes into these energies. One pair of parabolas doesn't describe so long a move, so the phonons' energy, the Huang–Rhys factor and the barrier can't be trusted. The hole is taken from its band's edge, though by this method it first traps itself in this crystal, by 0.48 eV, which would lower the zero-phonon line by as much. In our tests in GaN, this method's emission peaks were 0.15 to 0.9 eV too low.", "At a charge of +4, +2, −2 and −4 at least one starting structure didn't settle, or rearranged the whole cell, and is left out. It didn't settle on every site, so a lower one may have been missed. At a charge of −4 or above, the vacancy's holes can bond the anions around it in many ways. So further starting structures brought those anions together, or moved one towards the empty site. The most promising new structures, if any, were also relaxed in r²SCAN, and count where it finds them clearly lower. A still lower one isn't ruled out. At a charge of −6 the correction for the cell's size is 2.9 eV. It takes the charge as a point, and hasn't been tested here at so high a charge, so what rests on that state is less sure than usual.", "These further numbers aren't settled. States at a charge of +4 and +3 aren't counted, since this method can't put a further, loosely held hole on the same footing as the trapped first one. If they are counted, then by r²SCAN's own states, at +4, +3, +2, +1, 0, −1, −2, −3, −4, −5 and −6, without the trapped one, (+4/+3) lies 0.43 eV above the valence-band top, and (+3/+1) lies 0.75 eV above the valence-band top.", "With the Fermi level at the valence-band top, Bi on Mo's site and a distant vacancy of Bi together cost 2.1 eV less, so there this vacancy may turn into such a pair.", "With the Fermi level at the valence-band top, the formation energy is 14.60 eV at a charge of −5. By these runs that charge is never stable.", "O₂ is taken as no richer than at 1000 K and 1 bar, and all else is at 0 K. With the Fermi level less than 1.11 eV below the conduction-band bottom its energy is below zero, so it would form until it had pushed the Fermi level back.", "The size correction reaches 2.9 eV, so the energy at a charge of −6 is less sure. Each charge's spin was chosen at a k-point that splits degenerate levels, and in PBEsol unless another came close there, so a higher one may be the true one. Only the nearest neighbours are listed, so longer bonds may be left out. In such a compound of Bi and Mo, HSE06's gap may be too wide as well as too narrow, and the levels' depths err with it. The edges' error also passes into the formation energies of charged states, and of those with a shallow or localised carrier.", "The remaining notes are on the crystal's structure and ground state.", "The ground state's band edges weren't searched for again with spin–orbit coupling, so its gap with that may be too wide.", "Without spin–orbit coupling, a wide gap in r²SCAN of an oxide of Bi is typically within about 10% of the measured edge of absorption."]}, "run_times": {"this_property": ["Our DFT code, r²SCAN single point (37 atoms, 25 k-points): 18 s on 16 vCPUs (AMD EPYC).", "Our DFT code, HSE06 single point with band energies (37 atoms, 15 k-points, bands at 4 k-points): 6.4 min on 16 vCPUs (AMD EPYC).", "Our DFT code, r²SCAN single point with band energies (37 atoms, 36 k-points, bands at 4 k-points): 24 s on 16 vCPUs (AMD EPYC).", "Our DFT code, r²SCAN DFPT Γ-point phonons, permittivity and Born charges with their ground state (37 atoms, 25 k-points, further k-points of its own for the field's response): 4.8 min on 16 vCPUs (AMD EPYC).", "Our DFT code, r²SCAN DFPT Γ-point phonons with their ground state (37 atoms, 80 k-points): 26 min on 16 vCPUs (AMD EPYC).", "pydefect, finite-size charge corrections, 107 runs: 2 to 6 s each on 4 vCPUs, summing to 4.5 min.", "Its runs, timed or not, include those on the perfect crystal, and any on an element, but not those behind its hull of competing phases."]}}